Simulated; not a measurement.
{"formula": "ErBi2O4Cl", "space_group": "P4/mmm", "property": "point defect", "of": {"defect": "O vacancy"}, "method": {"name": "HSE06 supercell at one k-point, with the atoms held where r²SCAN left them after a search in PBEsol, and corrected for its size", "program": "VASP 6.6.1, with our DFT code for the band gap and the permittivities, and pydefect 0.10.1 for the correction", "known_error": "Seven anion vacancies' levels were 0.5 eV from measured ones on average."}, "notes": ["Charges from +2 to 0 were calculated, in a supercell of 64 atoms whose images lie 10.9 Å apart. There, at one mean-value k-point, away from Γ, VASP relaxed six defect structures with PBEsol, and then, with r²SCAN, the best at each charge that the defect held. A relaxation stops, often at its first step in the second functional, once it is predicted to gain under 4 meV more in the first or 8 meV in the second, and that gain is counted. One that runs out of steps may have up to 50 meV left. The size correction (after Kumagai and Oba) uses a static permittivity of 17 to 27 by axis.", "In such a compound of Bi, HSE06's gap may be too wide as well as too narrow, and the levels' depths err with it.", "The remaining notes are on the crystal's structure and ground state.", "Er is calculated as trivalent, with its 4f electrons held in the core, so their moment and levels are left out. Its PAW file is pslibrary's, regenerated with an added f projector that was set by agreement with VASP.", "The gap in r²SCAN is typically 20 to 30% too narrow, by our tests.", "With spin–orbit coupling a gap in r²SCAN is usually too narrow, so it needn't be nearer the real one than the gap without.", "The ground state's values with spin–orbit coupling are our DFT code's without it, plus the changes that VASP finds in r²SCAN, since our DFT code can't add it with our PAW files that hold 4f electrons in the core."], "caution": "Some of these results are doubtful; see the notes after them.", "values": {"host_band_gap_eV": 2.45, "stable_charges": null, "transition_levels": [{"charges": "+2/0", "above_valence_band_eV": null, "below_conduction_band_eV": null}]}, "structure": {"cell": {"a": 3.84, "c": 8.956}, "sites": [["Er", "1a", 0, 0, 0], ["Bi", "2h", 0.5, 0.5, 0.2761], ["O", "4i", 0, 0.5, 0.1513], ["Cl", "1b", 0, 0, 0.5]], "relaxed_in": "r²SCAN", "starting_structure": "a measured one from the Crystallography Open Database"}, "ground_state": {"method": "r²SCAN", "program": "our DFT code", "energy_above_hull_meV_per_atom": 0, "magnetic_order_without_4f_moments": "none"}, "notes_on_the_results": {"notes": ["VASP then ran HSE06 on four of the defect's structures and on the perfect cell, with the atoms held. Those are the states that were stable in r²SCAN or might become so, and the hybrid hasn't tested any other charge. The valence-band top is the perfect cell's highest level, moved by r²SCAN's step from its k-point to the true top, and the gap of 2.4 eV is HSE06's by our DFT code. These values leave out spin–orbit coupling, which narrows the ground state's gap by 0.16 eV. The 4f electrons of Er are held in the core, so any band edge, level or trapping that they would bring is left out.", "As the Fermi level rises through the gap, the defect's charge seems to go from +2 to 0. (+2/0) isn't settled: at a charge of +1, the study in r²SCAN, with self-interaction taken out, traps its electron, and the hybrid binds it less than that study does, and by under 0.6 eV if at all, on a structure from that study. Whatever that state's energy, the charges +2 and 0 cross 2.40 eV above the valence-band top and 0.05 eV below the conduction-band bottom. The charge of 0 may not be stable at all, since the state at a charge of +1 may lie lower. No negative state was found to be stable in the gap.", "Counting from the valence-band top, the study from r²SCAN's energies, in the same gap, has (+2/+1) at 2.11 eV; (+1/0) not settled. That study's energy at a charge of +1 isn't plain r²SCAN's, whose self-interaction tends to spread a carrier. The trapped electron's energy is taken from its orbital, as calculated in the same structure without that carrier. Not all of that study's levels are settled.", "At a charge of +2, its 2 nearest Bi (at first 2.22 Å away) move about 0.3 Å outwards, and its 2 nearest Er (at first 2.35 Å away) move about 0.2 Å outwards. At a charge of 0, its 2 nearest Bi (at first 2.22 Å away) move about 0.15 Å inwards, and its 2 nearest Er (at first 2.35 Å away) move about 0.2 Å outwards.", "With self-interaction taken out, the study in r²SCAN traps an electron 0.34 eV from the conduction-band bottom, at a charge of +1. Methods can differ by half an eV or more on such a carrier, even on one structure.", "No run was made at a negative charge, since the search stops where PBEsol shows no level of the defect's own for more electrons, so such a state isn't ruled out.", "These further numbers aren't settled. A state at a charge of +1 isn't counted, since a carrier is bound less than in r²SCAN with its self-interaction taken out. If it is counted, then by HSE06's own states, at +2, +1 and 0, (+2/+1) lies 0.02 eV inside the conduction band.", "The remaining notes are on the crystal's structure and ground state.", "The ground state's band edges weren't searched for again with spin–orbit coupling, so its gap with that may be too wide."]}, "run_times": {"this_property": ["Our DFT code, r²SCAN single point, 2 runs (8 atoms): 7 s (72 k-points) and 8 s (294 k-points) on 4 vCPUs (AMD EPYC).", "Our DFT code, HSE06 single point with band energies (8 atoms, 72 k-points, bands at 2 k-points): 31 s on 16 vCPUs (AMD EPYC).", "Our DFT code, r²SCAN single point with band energies (8 atoms, 128 k-points, bands at 4 k-points): 10 s on 4 vCPUs (AMD EPYC).", "Our DFT code, r²SCAN DFPT Γ-point phonons, permittivity and Born charges with their ground state (8 atoms, 100 k-points, 400-point k-mesh for the field's response in a reduced basis, 1,176-point k-mesh for the sum of the electric susceptibility): 99 s on 16 vCPUs (AMD EPYC).", "pydefect, finite-size charge corrections, 15 runs: 2 to 5 s each on 4 vCPUs (AMD EPYC), summing to 44 s.", "Its runs, timed or not, include those on the perfect crystal, and the semilocal search for the defect's structures."]}}